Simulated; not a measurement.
{"formula": "KSb2(PO4)(SO4)2", "space_group": "P-1", "property": "elastic stiffness", "method": {"name": "r²SCAN, from the stresses under strains of about 1% with the atoms relaxed, at 0 K", "program": "dft", "known_error": "In our tests of r²SCAN on semiconductors and insulators without moments, the bulk modulus was typically 6% from the measured one (167 crystals), and the shear modulus 4%, mostly too high (57)."}, "notes": ["The constants are the independent ones, in Voigt's notation, with x along a and y in the plane of a and b.", "The first three moduli are a polycrystal's, as Hill's means of Reuss's and Voigt's bounds, and they give the sound speeds and the Debye temperature. The hydrostatic bulk modulus is a single crystal's, in the limit of zero pressure. The minimum conductivity is Cahill's estimate of what vibrations alone would carry in the same solid fully disordered, at high temperature, and isn't the crystal's.", "An elastically stable crystal can still have unstable vibrations.", "The values leave out spin–orbit coupling.", "The remaining notes are on the crystal's structure and ground state.", "The gap in r²SCAN is typically 20 to 30% too narrow, by our tests."], "values": {"bulk_modulus_GPa": 30.4, "shear_modulus_GPa": 17.6, "young_modulus_GPa": 44.3, "poisson_ratio": 0.26, "elastically_stable": true, "elastic_constants_GPa": {"C11": 93.1, "C12": 17.3, "C13": 24.0, "C22": 41.5, "C23": 16.2, "C33": 47.2, "C44": 18.7, "C55": 19.0, "C66": 17.6, "C14": 1.9, "C15": -0.2, "C16": 1.0, "C24": -3.0, "C25": 2.6, "C26": 5.4, "C34": -6.0, "C35": -4.2, "C36": 0.2, "C45": -1.8, "C46": 0.4, "C56": -5.4}, "density_g_per_cm3": 3.68, "hydrostatic_bulk_modulus_GPa": 27.7, "bulk_modulus_bounds_GPa": [27.7, 33.0], "shear_modulus_bounds_GPa": [15.9, 19.3], "universal_anisotropy_index": 1.3, "bulk_over_shear_modulus": 1.72, "young_moduli_along_x_y_z_GPa": [77.0, 31.6, 33.6], "linear_compressibilities_along_x_y_z_per_TPa": [3.65, 18.6, 13.8], "longitudinal_sound_speed_km_per_s": 3.83, "transverse_sound_speed_km_per_s": 2.19, "mean_sound_speed_km_per_s": 2.43, "debye_temperature_K": 298, "minimum_lattice_thermal_conductivity_W_per_m_K": 0.78}, "structure": {"cell": {"a": 5.175, "b": 7.951, "c": 12.629, "alpha": 82.52, "beta": 87.62, "gamma": 86.72}, "sites": [["K", "2i", 0.2266, 0.3402, 0.1492], ["Sb", "2i", 0.2799, 0.2332, 0.4622], ["Sb", "2i", 0.3121, 0.1968, 0.8324], ["P", "2i", 0.2336, 0.5347, 0.6429], ["S", "2i", 0.2027, 0.8882, 0.3399], ["S", "2i", 0.2395, 0.7791, 0.0188], ["O", "2i", -0.0018, 0.6904, 0.0577], ["O", "2i", 0.0137, 0.3478, 0.36], ["O", "2i", 0.0715, 0.1074, 0.6877], ["O", "2i", 0.2102, 0.4263, 0.7529], ["O", "2i", 0.2224, 0.8321, 0.4557], ["O", "2i", 0.243, 0.9445, 0.0569], ["O", "2i", 0.2493, 0.4357, 0.5476], ["O", "2i", 0.2708, 0.7799, 0.9042], ["O", "2i", 0.3135, 0.0559, 0.3112], ["O", "2i", 0.3543, 0.7611, 0.2803], ["O", "2i", 0.4643, 0.667, 0.072], ["O", "2i", 0.475, 0.6385, 0.6444]], "relaxed_in": "r²SCAN", "starting_structure": "a calculated one from the Materials Project"}, "ground_state": {"method": "r²SCAN", "program": "dft", "energy_above_hull_meV_per_atom": 0, "magnetic_order": "none"}, "run_times": {"this_property": ["r²SCAN relaxation in a fixed cell for the elastic constants, 13 runs (36 atoms, 40 k-points): from 37 s (6 steps) to 84 s (10 steps) on 16 vCPUs (AMD EPYC), summing to 13 min."]}}